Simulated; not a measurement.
{"formula": "NiAl2GeO6", "space_group": "R3", "property": "lattice thermal conductivity", "of": {"temperature_K": 300}, "method": {"name": "the phonons' Boltzmann equation with three-phonon, four-phonon and isotope scattering but none by spins, and wave-like tunnelling between branches, on forces from r²SCAN+U", "program": "The DFT code, phono3py 4.13 and FourPhonon 1.3, with our own scripts for the force constants", "known_error": "In our test of r²SCAN near 300 K on 44 crystals that are bonded in three dimensions, it lay typically 13% above single crystals' measured values and 50% above polycrystals', and one in ten was off by a factor of 2. None of those was a metal or a magnet, or held hydrogen."}, "notes": ["The conductivity is a mean over directions, for the perfect lattice as it is at 0 K, whether or not that survives to this temperature.", "The force constants were fitted to the forces in 70 randomly displaced supercells, with Born charges found by perturbation theory with PBEsol+U, on the crystal as relaxed in that, with a U of 6.2 eV on Ni.", "The forces are those of the antiferromagnetic state that was calculated, at 0 K. Heat that the spins carry is left out, and so is their scattering of phonons. That scattering would lower the lattice's part, above all where the spins are disordered. In our test at 300 K, MnF₂, MnO and MnTe, and NiO and Fe₂O₃ with a U, came out at 0.7 to 1.4 times their measured conductivities, but Cr₂O₃ at 3.4 times.", "The strongest bonds set the cubic forces' share, which says little of a loosely held atom.", "The carriers' medians are weighted by the heat that each mode carries, and that of the free path needn't be the product of the other two. These medians follow whichever modes still carry the heat, so more scattering can raise them.", "Branches are counted from the lowest at each wavevector.", "The phonons' mesh has 1,089 wavevectors, and a listed mode's share of the heat is that of all its equivalent wavevectors together. The modes nearest Γ also stand for the longer waves that the mesh misses, so their shares, and those of the lowest frequencies, depend on the mesh.", "Tunnelling between branches is in the conductivity, and is left out of the shares of the heat and of the medians.", "The crystal is taken as perfectly ordered, and any mixing of its elements on one kind of site, as in a solid solution, would usually lower the conductivity, and greatly if their masses differ widely.", "An element's sites are numbered in the order in which the structure lists them.", "The heat capacity and the diffusivity too are the vibrations' alone.", "Wavevectors q are in the reciprocal axes of the conventional cell.", "The remaining notes are on the crystal's structure and ground state.", "In our tests on oxides of divalent Mn or Ni, the gap in r²SCAN with a U was mostly too narrow, by up to 1.8 eV.", "r²SCAN+U can choose the wrong magnetic order, or give one to a crystal that really has none."], "caution": "The crystal's structure or ground state is in some doubt; see the notes after the results.", "structure": {"cell": {"a": 4.86, "c": 13.235}, "sites": [["Ni", "3a", 0, 0, 0], ["Al", "3a", 0, 0, 0.2059], ["Al", "3a", 0, 0, 0.7067], ["Ge", "3a", 0, 0, 0.5058], ["O", "9b", 0.0178, 0.3467, 0.7765], ["O", "9b", 0.0537, 0.6948, 0.2709]], "relaxed_in": "r²SCAN+U (U = 2.4 eV on Ni)", "starting_structure": "a calculated one from the Alexandria database"}, "values": {"conductivity_W_per_m_K": 20, "conductivity_by_axis_W_per_m_K": {"a": 20, "b": 20, "c": 21}, "isotopically_pure_conductivity_W_per_m_K": 21, "conductivity_in_100_nm_grains_W_per_m_K": 10, "frequency_below_which_heat_is_carried_in_100_nm_grains_cm-1": {"50%": 133, "90%": 297}, "percent_of_heat_by_the_lowest_three_branches_in_100_nm_grains": 83, "lattice_thermal_diffusivity_mm2_per_s": 6.5, "isochoric_heat_capacity_MJ_per_m3_K": 3.13, "heat_carriers": {"median_free_path_nm": 88, "median_speed_km_per_s": 5.0, "median_lifetime_ps": 16, "percent_of_heat_capacity_that_carries_half_the_heat": 0.59}, "frequency_below_which_heat_is_carried_cm-1": {"50%": 97, "90%": 193}, "percent_of_heat_by_frequency_cm-1": {"0 to 50": 8, "50 to 100": 44, "100 to 150": 25, "150 to 200": 14, "200 to 250": 3, "250 to 300": 1, "300 to 350": 1, "over 350": 4}, "percent_of_heat_by_branch": {"1": 22, "2": 37, "3": 32, "4": 2, "5": 1, "6": 1, "7 to 30": 5}, "modes_that_carry_the_most_heat": [{"branch": 3, "at": "q = (1/11, 0, 0)", "equivalent_wavevectors": 6, "frequency_cm-1": 66, "speed_km_per_s": 9.0, "lifetime_ps": 51, "percent_of_heat": 8.5}, {"branch": 3, "at": "q = (0, 0, 1/3)", "equivalent_wavevectors": 2, "frequency_cm-1": 75, "speed_km_per_s": 8.7, "lifetime_ps": 74, "percent_of_heat": 5.2}, {"branch": 2, "at": "q = (1/11, 0, 1/3)", "equivalent_wavevectors": 6, "frequency_cm-1": 59, "speed_km_per_s": 5.3, "lifetime_ps": 84, "percent_of_heat": 4.8}, {"branch": 2, "at": "q = (1/11, 0, 0)", "equivalent_wavevectors": 6, "frequency_cm-1": 39, "speed_km_per_s": 5.4, "lifetime_ps": 63, "percent_of_heat": 3.7}, {"branch": 2, "at": "q = (0, 1/11, 1/3)", "equivalent_wavevectors": 6, "frequency_cm-1": 59, "speed_km_per_s": 5.2, "lifetime_ps": 55, "percent_of_heat": 3.1}, {"branch": 3, "at": "q = (1/11, 0, 1/3)", "equivalent_wavevectors": 6, "frequency_cm-1": 97, "speed_km_per_s": 8.4, "lifetime_ps": 17, "percent_of_heat": 2.4}, {"branch": 1, "at": "q = (1/11, 0, 0)", "equivalent_wavevectors": 6, "frequency_cm-1": 34, "speed_km_per_s": 4.7, "lifetime_ps": 53, "percent_of_heat": 2.4}, {"branch": 1, "at": "q = (0, 1/11, 1/3)", "equivalent_wavevectors": 6, "frequency_cm-1": 57, "speed_km_per_s": 5.3, "lifetime_ps": 38, "percent_of_heat": 2.2}], "heat_capacity_weighted_anharmonic_linewidth_percent_of_frequency": 1.1, "cubic_forces_at_classical_thermal_displacements_percent_of_harmonic": 11, "four_phonon_percent_of_heat_carrying_phonons_scattering": 2, "tunnelling_percent_of_conductivity": 2}, "ground_state": {"method": "r²SCAN+U", "program": "dft", "energy_above_hull_meV_per_atom": 38, "magnetic_order": "antiferromagnetic", "kind_of_order_is_decided_in_this_method": false}, "notes_on_the_results": {"notes": ["The conductivity would be 2% higher without four-phonon scattering, and unchanged in the relaxation-time approximation.", "Our own correction for the longest sound waves, which phono3py's mesh samples poorly, gives 15% of the conductivity.", "The grains' walls are taken to scatter every phonon. The conductivity in grains includes 0.34 W/(m K) of tunnelling, which was calculated again with the walls' scattering added to the modes' widths.", "By the fitted force constants, the lowest optical mode at Γ is 217 cm⁻¹, moving the atoms mostly along c, with 55% of its kinetic energy on Ni, 26% on Ge and 16% on Al; and the lowest mode of the waves that double the cell, at q = (0, 0, 3/2), is 160 cm⁻¹, moving the atoms mostly perpendicular to c, with 54% of its kinetic energy on Ge, 27% on O (16% on O1 and 11% on O2) and 17% on Al (13% on Al1). A mode can be low because its atoms are heavy, so these shares needn't show which atom is held most loosely.", "A separate calculation of its harmonic spectrum, by frozen waves, found no imaginary mode at its own wavevectors.", "The remaining notes are on the crystal's structure and ground state.", "The magnetic order is undecided, since the lowest states are too close to rank with confidence.", "The gap depends on the order: in r²SCAN+U and on the same k-points, another state, with a net moment of 2.0 μB per formula unit, has a gap that is 0.21 eV narrower."]}, "run_times": {"this_property": ["Drawing of randomly displaced supercells: 3 s on 4 vCPUs (Intel Xeon).", "r²SCAN+U single point, 74 runs (spin-polarised): from 6 s (60 atoms, 6 k-points) to 34 s (100 atoms, 2×2×2 k-mesh) on 16 vCPUs, summing to 26 min.", "PBEsol+U single point (20 atoms, 50 k-points, spin-polarised): 11 s on 4 vCPUs (AMD EPYC).", "PBEsol+U single point (20 atoms, 256 k-points, spin-polarised): 11 s on 16 vCPUs (AMD EPYC).", "PBEsol+U relaxation (20 atoms, 50 k-points, spin-polarised, 6 steps): 12 s on 16 vCPUs (AMD EPYC).", "PBEsol+U single point with band energies, 3 runs (20 atoms, 256 k-points, spin-polarised): from 11 s (bands at 6 k-points) to 21 s (bands at 79 k-points) on 16 vCPUs (AMD EPYC), summing to 45 s.", "PBEsol+U DFPT permittivity and Born charges with their ground state (20 atoms, 50 k-points, further k-points of its own for the field's response, spin-polarised): 21 s on 16 vCPUs (AMD EPYC).", "phono3py and FourPhonon, phonon Boltzmann transport with three-phonon scattering and randomly sampled four-phonon processes, after a fit of force constants to given forces (10 atoms, 1,089 three-phonon q-points): 4.8 min on 16 vCPUs (AMD EPYC).", "Together these used 8.5 vCPU-hours."]}}